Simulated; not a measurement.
{"formula": "MnFeNi4", "space_group": "C2/m", "property": "magnetic moments under pressure", "method": {"name": "r²SCAN, from cells of slightly less and more volume with the shape and atoms relaxed, at 0 K", "program": "dft", "known_error": "In our tests of r²SCAN on three strongly magnetic metals, the net moment's fall with pressure was within 12% of the measured one in two of them, but three times too small in YFe₂, and in 29 crystals whose d ln m/d ln V was 1 or more, another meta-GGA found no magnetic order in half, and typically differed by a factor of two in the rest."}, "notes": ["The remaining notes are on the crystal's structure and ground state.", "r²SCAN puts the magnetic metals Cr, Fe and Co too low in energy beside many of their compounds, so one that has been made can seem unstable, most of all where that element is among its competing phases.", "r²SCAN can give a metal moments that are too large, or that the real one lacks, and can choose the wrong order."], "structure": {"cell": {"a": 8.168, "b": 3.35, "c": 5.221, "beta": 108.62}, "sites": [["Mn", "2a", 0, 0, 0], ["Fe", "2c", 0, 0, 0.5], ["Ni", "4i", 0.3328, 0, 0.6592], ["Ni", "4i", 0.3343, 0, 0.1739]], "relaxed_in": "r²SCAN", "starting_structure": "a calculated one from the Alexandria database"}, "values": {"log_moment_slope_with_log_volume": 0.64, "hydrostatic_bulk_modulus_GPa": 178}, "ground_state": {"method": "r²SCAN", "program": "dft", "energy_above_hull_meV_per_atom": 95, "magnetic_order": "ferromagnetic"}, "notes_on_the_results": {"notes": ["With 2% less and more volume (steps of 0.02 in ln V), and the shape and atoms relaxed, in the same magnetic order, the pressure changes by +3.75 and −3.36 GPa, which is a bulk modulus of 178 GPa. Each 1% of volume changes a by 0.43%, b by 0.10% and c by 0.48%, and the angles too.", "The integral of the spin density's size, which is 1.71 μB per atom, changes by −1.26% when squeezed and by +1.31% when stretched, so d ln m/d ln V is 0.64. The net moment changes by −0.102 and +0.108 μB per formula unit."]}, "run_times": {"this_property": ["r²SCAN relaxation in a fixed cell, 9 runs (6 atoms, 1,280 k-points, spin-polarised): from 15 s (1 step) to 46 s (3 steps) on 16 vCPUs, summing to 4.3 min."]}}